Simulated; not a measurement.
{"formula": "RbCdBr2F", "space_group": "P2_1/m", "property": "relaxed structure and formation energy", "method": {"name": "r²SCAN+rVV10", "program": "dft"}, "notes": ["A learned potential took the relaxation's first steps, and DFT finished it. No distortion of lower symmetry was looked for, except any that an order of spins or orbitals brings, so the crystal may be unstable against one.", "The hull is built from a list of measured and predicted phases of these elements, in the same method. Most of those were relaxed by a learned potential and then loosely by DFT, which in a few left the potential's cell as it was.", "A label such as Br1 counts that element's sites, in the structure's order.", "The formation energy is relative to bcc Rb, hcp Cd, solid Br₂ and F₂ molecules.", "Our list of phases has no other structure of this formula, so none was compared.", "The gap of a halide in r²SCAN+rVV10 is typically 25 to 35% too narrow, by our tests."], "values": {"formation_energy_eV_per_atom": -1.852, "energy_above_hull_meV_per_atom": 41, "cohesive_energy_eV_per_atom": 3.05, "band_gap_eV": 3.55, "gap_is_direct": false, "least_direct_gap_eV": 3.68, "density_g_per_cm3": 4.61, "volume_Å3_per_atom": 27.17, "magnetic_order": "none", "dimensions_of_bonding": 3, "is_polar": false, "nearest_neighbours_Å": {"Cd–F": 2.13, "Rb–F": 2.65, "Cd–Br": 2.74}, "neighbours": {"Rb": "3 F (2 at 2.65 and 1 at 2.96 Å) and 6 Br at 3.50 to 3.91 Å [1 more Br at 4.27 Å]", "Cd": "1 F at 2.13 Å and 5 Br (2 at 2.74, 1 at 2.81 and 2 at 2.89 Å) [CdFBr₅ octahedron, angles 83 to 100°]", "Br1": "2 Cd at 2.74 Å (100° apart) and 3 Rb (1 at 3.50 and 2 at 3.54 Å)", "Br2": "3 Cd (1 at 2.81 and 2 at 2.89 Å) and 3 Rb (1 at 3.90 and 2 at 3.91 Å)", "F": "1 Cd at 2.13 Å and 3 Rb (2 at 2.65 and 1 at 2.96 Å)"}, "shortest_distances_of_other_pairs_Å": {"Rb–Cd": 3.97}, "lowest_mixture_of_other_formulas": [{"formula": "RbCdBr3", "space_group": "Pnma", "share_of_atoms": 0.5, "formation_energy_eV_per_atom": -1.463, "structure_is_from": "the Materials Project"}, {"formula": "Rb2CdBr2F2", "space_group": "I4/mmm", "share_of_atoms": 0.35, "formation_energy_eV_per_atom": -2.237, "structure_is_from": "our own calculations"}, {"formula": "CdF2", "space_group": "Fm-3m", "share_of_atoms": 0.15, "formation_energy_eV_per_atom": -2.529, "structure_is_from": "the Materials Project"}], "energy_above_that_mixture_meV_per_atom": 41}, "structure": {"cell": {"a": 7.759, "b": 4.202, "c": 8.624, "beta": 104.94}, "sites": [["Rb", "2e", 0.1314, 0.25, 0.3464], ["Cd", "2e", 0.351, 0.25, 0.8161], ["Br", "2e", 0.5874, 0.25, 0.3669], ["Br", "2e", 0.716, 0.25, -0.0228], ["F", "2e", 0.081, 0.25, 0.6748]], "relaxed_in": "r²SCAN+rVV10", "before_relaxation": {"source": "a calculated one from the Alexandria database", "space_group": "P2_1/m", "cell": {"a": 8.046, "b": 4.23, "c": 9.914, "beta": 111.13}, "sites": [["Rb", "2e", 0.128, 0.25, 0.3796], ["Cd", "2e", 0.3705, 0.25, 0.8144], ["Br", "2e", 0.5487, 0.25, 0.3408], ["Br", "2e", 0.7165, 0.25, 0.0218], ["F", "2e", 0.095, 0.25, 0.6583]]}}, "notes_on_the_results": {"notes": ["Through its 5 Br and 1 F, Cd shares edges with 4 Cd. That count leaves out Rb.", "No moments survive from a start with parallel spins.", "The band gap is indirect, from a point near k = (0, 0.2, 0) to Γ. At their nearest, the two edges' k-points lie 0.30 Å⁻¹ apart. The least direct gap lies at Γ. Here k is in the reciprocal axes of the conventional cell."], "on_the_method": {"known_error": "On compounds with a large volume per atom in our tests, it missed measured formation enthalpies by 0.06 eV per atom and volumes by 1.7% on average. Its competing phases and elements may have used any of our builds. Put on one zero, their energies agreed within 0.13 meV per atom in nine of ten, but about one magnetic run in fifty ended in another state."}}, "run_times": {"relaxation_and_ground_state": ["The learned potential PET-MAD, first guess at the structure, which DFT may not use (10 atoms): 15 s on 4 vCPUs (Intel Xeon).", "r²SCAN+rVV10 single point (10 atoms, 36 k-points, spin-polarised): 11 s on 4 vCPUs (Intel Xeon).", "r²SCAN+rVV10 single point (10 atoms, 144 k-points): 5 s on 16 vCPUs (AMD EPYC).", "r²SCAN+rVV10 relaxation, 2 runs (10 atoms, 36 k-points): 6 s (2 steps) and 8 s (8 steps) on 16 vCPUs (Intel Xeon).", "r²SCAN+rVV10 single point with band energies (10 atoms, 36 k-points, bands at 97 k-points): 25 s on 16 vCPUs (Intel Xeon).", "r²SCAN+rVV10 single point with band energies (10 atoms, 36 k-points, bands at 28 k-points): 21 s on 4 vCPUs (Intel Xeon).", "Together these used 15 vCPU-minutes."]}}